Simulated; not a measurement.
{"formula": "YP5O14", "space_group": "Pnma", "property": "band gap", "method": {"name": "HSE06, without phonons or spin–orbit coupling, but for the values that name the coupling", "program": "dft"}, "structure": {"cell": {"a": 8.724, "b": 12.747, "c": 8.983}, "sites": [["Y", "4c", 0.0192, 0.25, 0.0573], ["P", "4c", 0.4285, 0.25, 0.0068], ["P", "8d", 0.009, 0.5824, 0.2978], ["P", "8d", 0.2431, 0.5679, 0.7731], ["O", "4c", 0.2721, 0.25, 0.9422], ["O", "4c", 0.4607, 0.25, 0.1676], ["O", "8d", 0.0069, 0.6358, 0.1537], ["O", "8d", 0.0257, 0.1533, 0.5643], ["O", "8d", 0.1124, 0.5063, 0.6803], ["O", "8d", 0.1568, 0.1171, 0.1602], ["O", "8d", 0.1652, 0.5301, 0.3441], ["O", "8d", 0.1738, 0.6276, 0.8965]], "relaxed_in": "r²SCAN", "starting_structure": "a measured one from the Crystallography Open Database"}, "values": {"band_gap_eV": 7.69, "gap_type": "direct", "valence_top_at": "Γ", "conduction_bottom_at": "Γ", "least_direct_gap_eV": 7.69, "band_gap_with_spin_orbit_eV": 7.69}, "ground_state": {"method": "r²SCAN", "program": "dft", "energy_above_hull_meV_per_atom": 0, "band_gap_eV": 6.49, "magnetic_order": "none"}, "notes_on_the_results": {"notes": ["Spin–orbit coupling doesn't change the gap in r²SCAN on this structure, and so is taken not to change HSE06's."], "on_the_method": {"known_error": "In our tests on 19 crystals other than halides to which it gave over 6 eV, HSE06 missed the measured gap, mostly an edge of absorption, by 0.65 eV on average, and was usually too narrow."}}, "run_times": {"this_property": ["HSE06 single point with band energies (80 atoms, 8 k-points, bands at 4 k-points): 44 s on 32 vCPUs (AMD EPYC).", "r²SCAN+SOC single point with band energies (80 atoms, 12 k-points, with a search for the band edges over many further k-points): 80 s on 16 vCPUs (Intel Xeon).", "Together these used 45 vCPU-minutes.", "Of these, the runs added for a study of the band edges with spin–orbit coupling (methods run: r²SCAN+SOC) used 21 vCPU-minutes.", "A calculation may also rest on runs that weren't added for it."]}}